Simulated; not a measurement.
{"formula": "CaMg5Sn6", "space_group": "C2/m", "property": "optical response and colour of a metal", "method": {"name": "r²SCAN", "program": "dft", "known_error": "In our tests on 21 metals, its reflectance near 633 nm missed the measured one by 4 percentage points in the median, but by 19 to 28 in copper, TiN and AuAl₂, and in an earlier test by 38 in VN."}, "notes": ["The spectrum is that of independent particles, without local fields or spin–orbit coupling. The free electrons' damping isn't calculated, but taken as 0.1 eV. The transitions between bands are smeared by 0.1 eV, and their lifetimes, which would smooth peaks and dips, are left out.", "A reflectance is a flat surface's at normal incidence, and the colour is that of its mirror reflection in daylight. They and ε are means over polarisations. The film is free-standing and has that mean ε, and the sunlight is AM1.5G. The sphere is far smaller than the wavelength, and a value for a range is a mean over photon energy. The dip is the lowest clear local minimum from 390 to 750 nm, and its place is only rough.", "The lowest plasmon is taken as the first energy at which ε₁ rises through zero with an ε₂ under 2, or under 5 if that zero is sharp. The strongest peak of energy loss can lie far higher. Over 8 eV ε₁ often grazes zero, so the plasmon can be many eV wide, and another zero could have counted. Its energy hasn't been tested against measurement.", "The remaining notes are on the crystal's structure and ground state.", "r²SCAN puts grey tin, the reference for Sn, about 0.1 eV per atom too far below white tin, the metal (against the real difference in Mehl et al., arXiv:2010.07168). So a metal's formation energy can be about 0.1 eV too high for each Sn atom, as our fit to measured intermetallics also finds, with a wide scatter. That changes its energy above the hull only where elemental Sn is a competing phase."], "structure": {"cell": {"a": 9.311, "b": 10.719, "c": 6.183, "beta": 102.81}, "sites": [["Ca", "2a", 0, 0, 0], ["Mg", "2d", 0, 0.5, 0.5], ["Mg", "4g", 0, 0.3383, 0], ["Mg", "4h", 0, 0.1662, 0.5], ["Sn", "4i", 0.2541, 0, 0.7237], ["Sn", "8j", 0.2453, 0.3214, 0.7308]], "relaxed_in": "r²SCAN", "starting_structure": "a calculated one from the Alexandria database"}, "values": {"unscreened_plasma_energy_of_free_electrons_eV": 5.3, "least_unscreened_plasma_energy_over_polarisations_eV": 2.14, "polarisation_of_plasmon_and_onset": "in the direction in which the crystal conducts best", "lowest_plasmon_eV": 12.67, "interband_onset_eV": null, "reflectance_percent": {"450 nm": 69, "550 nm": 63, "633 nm": 64, "650 nm": 64}, "permittivity_at_633_nm": {"ε1": 0.03, "ε2": 24}, "dip_in_reflectance": {"wavelength_nm": 560, "reflectance_percent": 63}, "interband_ε2": {"0.5 eV": 73, "0.75 eV": 51, "1 eV": 32, "1.25 eV": 21, "1.5 eV": 21, "2 eV": 24, "3 eV": 17, "5 eV": 3.6}, "colour_CIELAB": {"L*": 84, "a*": 2, "b*": -4, "C*": 4}, "sunlight_absorbed_by_an_opaque_piece_percent": 33, "daylight_through_a_10_nm_film_percent": 16, "width_of_hyperbolic_range_eV": 0.65, "absorption_of_a_small_sphere_in_water_um2_per_um3": {"400 to 700 nm": 9.7, "700 to 1350 nm": 3.0}, "mean_interband_ε2_from_800_to_2500_nm": 36}, "ground_state": {"method": "r²SCAN", "program": "dft", "energy_above_hull_meV_per_atom": 123, "magnetic_order": "none"}, "notes_on_the_results": {"notes": ["The free electrons' plasma energy is 5.30 eV (6.9 along b, 5.6 along c and 2.1 perpendicular to the bc plane). The plasmon is given for light polarised in the direction in which the crystal conducts best. With the transitions between bands, the lowest plasmon lies at 12.67 eV, where that polarisation's ε₁ rises through zero and ε₂, with the free electrons' part, is 0.18.", "Up to 8 eV, the mean ε₂ of the transitions between bands has a local peak of 29 at 2.4 eV. For light polarised in the direction in which the crystal conducts best, the ε₂ of the transitions between bands is already over 1 at 0.3 eV, the lowest energy that is looked at, so no onset is given. A clear window, in which it stays under 1 just above the plasmon, is looked for only where the plasmon lies under 5 eV.", "At 633 nm, by axis, ε is −14 + 19i along b, −12 + 23i along c and 26 + 31i perpendicular to the bc plane. Depending on the polarisation, the reflectance runs from 56 to 69%, a contrast of 13 points.", "The absorption of a small sphere of it in water has no strong, clear peak between 0.5 and 5 eV, but rises to 89 μm² per μm³ by 5 eV. The sphere's plasmon needs ε₁ near −3.5 and a small ε₂.", "From 0.77 eV to 1.42 eV the crystal is hyperbolic: ε₁ is negative for one polarisation and positive for another, and in both larger in size than ε₂. The loss matters least at 1.11 eV, where ε is −46 + 24i along b and 21 + 11i perpendicular to the bc plane. Its lower end is set by the positive ε₁, and just beyond it ε is 13 + 13i nearly perpendicular to the bc plane. Its upper end is set by the negative ε₁, and just beyond it ε is −22 + 22i along b.", "The remaining notes are on the crystal's structure and ground state.", "Another structure of this formula, one from Alexandria in space group Immm, lies 6 meV per atom below the crystal."]}, "run_times": {"this_property": ["r²SCAN single point with independent-particle optics (12 atoms, 192 k-points, 96-point k-mesh for the optics, 163 bands, k·p interpolation between the k-points): 91 s on 16 vCPUs (Intel Xeon)."]}}